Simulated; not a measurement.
{"material": "amorphous Zr₀.₆Be₀.₄O₁.₆ on 4H-SiC", "family": "amorphous insulators on GaN and silicon carbide", "design": {"channel": "4H-SiC", "host": "Zr", "guest": "Be", "share": 0.4, "nitrogen": 0}, "what": "one cell of amorphous Zr₀.₆Be₀.₄O₁.₆", "formula": "Be17Zr26O69", "method": "Quenched from the melt with the learned potential PET-MAD, which also gave the vibrations, and relaxed with its cell in r²SCAN (our DFT code). The gap with vibrations is from one snapshot, so its difference from the gap at rest is noisy. A gap is at Γ. It passes over one filled level for every 20 anions, and up to as many empty ones that are spread over fewer than ten atoms. The optical permittivity is from r²SCAN in VASP.", "check_against_measurements": {"summary": "Barriers for holes were compared with 18 photoemission values from three groups, mostly of simple oxides on GaN. A change of insulator within one group's values was 0.63 eV off, against 1.03 eV for predicting no change, but among the metal oxides alone it was hardly better than predicting no change. Barriers for electrons failed the same check (1.6 eV off, no better than no change), and oxynitrides, the interface's own dipole and the other properties are unchecked.", "properties": {"barrier for holes": {"bar": "missed, with an error in a change of 0.63 eV, where 0.5 was allowed and predicting no change gives 1.03", "least_change_taken_as_resolved": "0.65 eV"}}, "failed": {"barrier for electrons": "an error in a change of 1.63 eV, against a bar of 0.50 and 1.60 for predicting no change"}}, "known_limit": "Against 12 measured cases on GaN and SiC, ten of this method's conduction edges were within about 0.8 eV, as often high as low. MgO's was about 3 eV too low, and that of an oxide of Al and Ti 1.5 eV too high. So a change in the barrier for electrons between insulators was no better than predicting none.", "caveats": ["By our own rule, a cell is partly crystallised if its cations' strongest Bragg peak is over half a perfect crystal's. Glassy ones have 0.15 to 0.4 of it, and some lie between.", "The hybrid's gaps of these glasses can miss those of real films by about 2 eV either way. Silica's is 9.9 eV against a measured 8.9 (Afanas'ev and Stesmans, 2000), and MgO's barriers on GaN are 2.3 eV for holes and 0.1 for electrons, against a measured 1.2 and 2.8 (Supardan and colleagues, 2019)."], "quench_ps": 13.8, "partly_crystallised": false, "density_g_cm3": 4.425, "optical_permittivity_zz": 3.928, "gap_ev": {"r2scan": 4.365, "hse06": 5.463, "dielectric_dependent_pbe0": 6.274, "dielectric_dependent_pbe0_with_vibrations": 5.967}, "cations": {"Be": {"anions_around": 3.588, "median_bond_angstrom": 1.607}, "Zr": {"anions_around": 6.385, "median_bond_angstrom": 2.128}}, "largest_force_left_ev_angstrom": 0.041, "structure_from_learned_potential": {"lattice_angstrom": [[11.073, 0.0, 0.0], [0.0, 11.073, 0.0], [0.0, 0.0, 11.073]], "sites_fractional": [["Zr", 0.7433, 0.4191, 0.9107], ["Be", 0.3285, 0.6545, 0.3967], ["O", 0.6299, 0.5636, 0.9586], ["Zr", 0.4052, 0.347, 0.4461], ["O", 0.2027, 0.181, 0.028], ["O", 0.4205, 0.561, 0.4424], ["Zr", 0.207, 0.767, 0.9649], ["Zr", 0.7382, 0.3738, 0.3501], ["Zr", 0.2932, 0.1865, 0.2108], ["O", 0.901, 0.4812, 0.0018], ["Zr", 0.3514, 0.5952, 0.6283], ["O", 0.3234, 0.8464, 0.2392], ["O", 0.134, 0.7492, 0.1171], ["O", 0.4779, 0.1523, 0.9145], ["O", 0.6637, 0.4326, 0.7453], ["O", 0.3674, 0.0142, 0.7504], ["O", 0.0288, 0.1715, 0.8399], ["O", 0.4977, 0.3743, 0.6222], ["O", 0.5518, 0.9375, 0.302], ["Zr", 0.388, 0.8791, 0.6229], ["O", 0.5642, 0.7619, 0.0682], ["O", 0.4631, 0.5673, 0.7708], ["O", 0.0535, 0.6829, 0.8878], ["Zr", 0.4325, 0.1995, 0.7175], ["O", 0.6361, 0.0039, 0.0752], ["Zr", 0.7883, 0.5185, 0.6196], ["O", 0.7306, 0.3566, 0.539], ["O", 0.0926, 0.2702, 0.6148], ["O", 0.948, 0.6599, 0.6213], ["Zr", 0.0282, 0.0927, 0.0157], ["O", 0.5635, 0.409, 0.3673], ["Zr", 0.3172, 0.042, 0.93], ["Zr", 0.4709, 0.9033, 0.1495], ["Be", 0.9218, 0.2157, 0.2712], ["O", 0.1517, 0.4353, 0.8225], ["Zr", 0.8239, 0.6806, 0.3171], ["Zr", 0.8863, 0.6714, 0.9564], ["Zr", 0.7263, 0.0496, 0.6375], ["O", 0.1516, 0.9559, 0.9455], ["Be", 0.7853, 0.1133, 0.3646], ["Be", 0.2053, 0.7609, 0.2392], ["Zr", 0.791, 0.9126, 0.0913], ["O", 0.4391, 0.1894, 0.3194], ["O", 0.4878, 0.7306, 0.591], ["O", 0.805, 0.2525, 0.875], ["O", 0.1503, 0.4336, 0.0809], ["Be", 0.9532, 0.2807, 0.6269], ["O", 0.3342, 0.7554, 0.7686], ["O", 0.9267, 0.0965, 0.3639], ["Zr", 0.0893, 0.6745, 0.4898], ["Be", 0.6356, 0.3254, 0.64], ["O", 0.8063, 0.704, 0.1244], ["O", 0.8372, 0.5816, 0.8099], ["O", 0.4018, 0.1841, 0.5406], ["Be", 0.8459, 0.7666, 0.5903], ["Be", 0.7326, 0.8669, 0.8006], ["O", 0.6877, 0.0044, 0.8151], ["Be", 0.6112, 0.7365, 0.651], ["Zr", 0.3056, 0.5063, 0.1649], ["O", 0.3304, 0.6237, 0.0053], ["Be", 0.8982, 0.1888, 0.7973], ["O", 0.2805, 0.421, 0.5673], ["O", 0.0762, 0.4894, 0.4789], ["O", 0.4286, 0.3543, 0.843], ["O", 0.2839, 0.3639, 0.2964], ["O", 0.6185, 0.1964, 0.7036], ["O", 0.2536, 0.2038, 0.7998], ["O", 0.3772, 0.8659, 0.9694], ["Zr", 0.6703, 0.1312, 0.9416], ["O", 0.8386, 0.5269, 0.4355], ["Zr", 0.63, 0.601, 0.1343], ["Be", 0.4833, 0.2984, 0.9707], ["O", 0.9274, 0.782, 0.4443], ["O", 0.8452, 0.0652, 0.9976], ["O", 0.9859, 0.2325, 0.14], ["O", 0.4758, 0.5506, 0.2106], ["O", 0.5474, 0.9706, 0.5936], ["Zr", 0.2504, 0.34, 0.931], ["O", 0.1351, 0.8324, 0.357], ["Be", 0.5316, 0.553, 0.3522], ["Be", 0.1479, 0.3866, 0.552], ["O", 0.2435, 0.6286, 0.2906], ["Be", 0.5106, 0.4385, 0.754], ["O", 0.7685, 0.2137, 0.2711], ["Be", 0.1254, 0.2121, 0.7407], ["O", 0.9807, 0.9539, 0.1355], ["O", 0.6464, 0.6474, 0.325], ["O", 0.9841, 0.5743, 0.273], ["O", 0.6216, 0.3125, 0.9973], ["Zr", 0.9885, 0.9352, 0.3145], ["O", 0.6916, 0.0906, 0.4595], ["O", 0.7628, 0.4758, 0.1972], ["Zr", 0.9825, 0.4249, 0.1532], ["O", 0.3797, 0.3446, 0.0681], ["O", 0.1655, 0.6212, 0.6571], ["O", 0.7227, 0.6861, 0.5847], ["O", 0.3428, 0.9533, 0.46], ["Zr", 0.4802, 0.7069, 0.892], ["O", 0.8074, 0.884, 0.6655], ["O", 0.1926, 0.0575, 0.287], ["Be", 0.2569, 0.9322, 0.3422], ["O", 0.8152, 0.8747, 0.2741], ["O", 0.9439, 0.3493, 0.3278], ["Be", 0.9701, 0.4761, 0.388], ["O", 0.9276, 0.4107, 0.6797], ["O", 0.8726, 0.1685, 0.6607], ["O", 0.3841, 0.0608, 0.108], ["Zr", 0.0344, 0.549, 0.7549], ["O", 0.6146, 0.7782, 0.7874], ["O", 0.2736, 0.7251, 0.5056], ["Zr", 0.5041, 0.0503, 0.4275], ["O", 0.8123, 0.8298, 0.9213]]}, "structure_after_r2scan": {"lattice_angstrom": [[11.138, -0.094, 0.208], [-0.094, 10.952, 0.009], [0.208, 0.009, 11.169]], "sites_fractional": [["Zr", 0.7517, 0.4114, 0.8968], ["Be", 0.3318, 0.6541, 0.3996], ["O", 0.6786, 0.5718, 0.968], ["Zr", 0.4042, 0.3444, 0.4442], ["O", 0.2023, 0.1796, 0.0273], ["O", 0.4231, 0.5607, 0.4411], ["Zr", 0.1924, 0.7658, 0.9697], ["Zr", 0.7429, 0.375, 0.3497], ["Zr", 0.2934, 0.1851, 0.2113], ["O", 0.9074, 0.4715, 0.9846], ["Zr", 0.3526, 0.5882, 0.6293], ["O", 0.329, 0.8475, 0.2519], ["O", 0.1419, 0.7621, 0.1306], ["O", 0.4775, 0.1505, 0.9137], ["O", 0.6596, 0.4365, 0.7429], ["O", 0.3679, 0.0148, 0.7515], ["O", 0.0269, 0.168, 0.8338], ["O", 0.4918, 0.3842, 0.6239], ["O", 0.5525, 0.9377, 0.2975], ["Zr", 0.3872, 0.8762, 0.6247], ["O", 0.5474, 0.7491, 0.0666], ["O", 0.4559, 0.5688, 0.7778], ["O", 0.0374, 0.6818, 0.9015], ["Zr", 0.4327, 0.1997, 0.7184], ["O", 0.6362, 0.9954, 0.0753], ["Zr", 0.7935, 0.5201, 0.6164], ["O", 0.7285, 0.3608, 0.5364], ["O", 0.0941, 0.2729, 0.6139], ["O", 0.9517, 0.6652, 0.6257], ["Zr", 0.0273, 0.0964, 0.0101], ["O", 0.5661, 0.4033, 0.3675], ["Zr", 0.316, 0.04, 0.9316], ["Zr", 0.47, 0.9015, 0.1489], ["Be", 0.9242, 0.2189, 0.2666], ["O", 0.1447, 0.4319, 0.8315], ["Zr", 0.8288, 0.6845, 0.3169], ["Zr", 0.8544, 0.6697, 0.9502], ["Zr", 0.723, 0.0512, 0.6342], ["O", 0.1487, 0.954, 0.9419], ["Be", 0.7912, 0.1098, 0.3623], ["Be", 0.2119, 0.7619, 0.2493], ["Zr", 0.7969, 0.9167, 0.0975], ["O", 0.4327, 0.1827, 0.3191], ["O", 0.4889, 0.7265, 0.5974], ["O", 0.8015, 0.2409, 0.8647], ["O", 0.1522, 0.4337, 0.0857], ["Be", 0.9558, 0.2797, 0.6268], ["O", 0.327, 0.7579, 0.7725], ["O", 0.9323, 0.0997, 0.3585], ["Zr", 0.0916, 0.677, 0.4973], ["Be", 0.6294, 0.3325, 0.6356], ["O", 0.8031, 0.7125, 0.1269], ["O", 0.8363, 0.5784, 0.7985], ["O", 0.4113, 0.1849, 0.5413], ["Be", 0.8479, 0.7699, 0.5898], ["Be", 0.7281, 0.8711, 0.8017], ["O", 0.6822, 0.009, 0.8137], ["Be", 0.6118, 0.736, 0.654], ["Zr", 0.3046, 0.5048, 0.1678], ["O", 0.3215, 0.6192, 0.0056], ["Be", 0.8986, 0.1769, 0.7909], ["O", 0.2773, 0.4205, 0.5613], ["O", 0.0761, 0.4926, 0.4714], ["O", 0.431, 0.3543, 0.8463], ["O", 0.2843, 0.3603, 0.2983], ["O", 0.6149, 0.1997, 0.6925], ["O", 0.2527, 0.209, 0.7981], ["O", 0.369, 0.8647, 0.9736], ["Zr", 0.6673, 0.1277, 0.9462], ["O", 0.8437, 0.53, 0.4323], ["Zr", 0.6321, 0.6002, 0.1393], ["Be", 0.4828, 0.2969, 0.9699], ["O", 0.9284, 0.7825, 0.4453], ["O", 0.8442, 0.0686, 0.9996], ["O", 0.9839, 0.2359, 0.1333], ["O", 0.477, 0.5408, 0.2109], ["O", 0.5471, 0.9666, 0.5914], ["Zr", 0.2518, 0.3436, 0.9325], ["O", 0.1393, 0.8318, 0.3687], ["Be", 0.5333, 0.547, 0.351], ["Be", 0.145, 0.3908, 0.546], ["O", 0.2479, 0.6281, 0.296], ["Be", 0.5099, 0.4425, 0.7561], ["O", 0.7727, 0.2122, 0.2715], ["Be", 0.1272, 0.2189, 0.7399], ["O", 0.9843, 0.9597, 0.1327], ["O", 0.6494, 0.6418, 0.3235], ["O", 0.9837, 0.5797, 0.2633], ["O", 0.6213, 0.3142, 0.9911], ["Zr", 0.0021, 0.9405, 0.3107], ["O", 0.6947, 0.0875, 0.4574], ["O", 0.7691, 0.4746, 0.195], ["Zr", 0.9769, 0.4295, 0.1432], ["O", 0.3783, 0.3406, 0.0696], ["O", 0.1645, 0.6111, 0.6609], ["O", 0.7242, 0.6862, 0.586], ["O", 0.3433, 0.956, 0.4657], ["Zr", 0.4651, 0.7133, 0.8916], ["O", 0.8044, 0.8864, 0.6661], ["O", 0.1879, 0.052, 0.2912], ["Be", 0.2589, 0.9315, 0.3527], ["O", 0.8238, 0.8801, 0.2773], ["O", 0.9456, 0.3533, 0.3211], ["Be", 0.9741, 0.4817, 0.3785], ["O", 0.9258, 0.4081, 0.6821], ["O", 0.8749, 0.1639, 0.6551], ["O", 0.3816, 0.0582, 0.108], ["Zr", 0.0305, 0.5479, 0.7662], ["O", 0.6113, 0.7783, 0.7898], ["O", 0.2784, 0.7225, 0.512], ["Zr", 0.5078, 0.0487, 0.4264], ["O", 0.805, 0.8375, 0.9216]]}, "run_times": ["r²SCAN and HSE06 on the channel's crystal in our DFT code (8 atoms): 8 s on 16 vCPUs (Intel Xeon).", "melt, quench and vibrations of the glass with PET-MAD, 6 runs (112 atoms): 928 to 2,908 s each on 4 vCPUs (AMD EPYC, Intel Xeon).", "r²SCAN relaxation of the glass in our DFT code, 6 runs (112 atoms): 123 to 518 s each on 16 vCPUs (AMD EPYC, Intel Xeon).", "levels of the glass in our DFT code, once with HSE06 and twice with dielectric-dependent PBE0, 6 runs (112 atoms): 286 to 449 s each on 16 vCPUs (AMD EPYC, Intel Xeon).", "melt and quench of the insulator on the channel with PET-MAD, 10 runs (284 atoms): 678 to 1,928 s each on 16 vCPUs (Intel Xeon).", "r²SCAN relaxation of the stack in our DFT code, 10 runs (380 atoms): 166 to 550 s each on 16 vCPUs (AMD EPYC, Intel Xeon)."]}